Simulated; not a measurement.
{"formula": "Sr2Zn3", "space_group": "Cmce", "property": "optical response and colour of a metal", "method": {"name": "r²SCAN", "program": "dft", "known_error": "In our tests on 21 metals, its reflectance near 633 nm missed the measured one by 4 percentage points in the median, but by 19 to 28 in copper, TiN and AuAl₂, and in an earlier test by 38 in VN."}, "notes": ["The spectrum is that of independent particles, without local fields or spin–orbit coupling. The free electrons' damping isn't calculated, but taken as 0.1 eV. The transitions between bands are smeared by 0.1 eV, and their lifetimes, which would smooth peaks and dips, are left out.", "A reflectance is a flat surface's at normal incidence, and the colour is that of its mirror reflection in daylight. They and ε are means over polarisations. The film is free-standing and has that mean ε, and the sunlight is AM1.5G. The sphere is far smaller than the wavelength, and a value for a range is a mean over photon energy.", "The lowest plasmon is taken as the first energy at which ε₁ rises through zero with an ε₂ under 2, or under 5 if that zero is sharp. The strongest peak of energy loss can lie far higher. Over 8 eV ε₁ often grazes zero, so the plasmon can be many eV wide, and another zero could have counted. Its energy hasn't been tested against measurement."], "structure": {"cell": {"a": 5.685, "b": 10.893, "c": 8.36}, "sites": [["Sr", "8f", 0, 0.1651, 0.403], ["Zn", "4a", 0, 0, 0], ["Zn", "8e", 0.25, 0.42, 0.25]], "relaxed_in": "r²SCAN", "starting_structure": "a calculated one from the Alexandria database"}, "values": {"unscreened_plasma_energy_of_free_electrons_eV": 3.47, "least_unscreened_plasma_energy_over_polarisations_eV": 2.6, "polarisation_of_plasmon_and_onset": "along a", "lowest_plasmon_eV": 9.99, "interband_onset_eV": null, "reflectance_percent": {"450 nm": 56, "550 nm": 68, "633 nm": 71, "650 nm": 71}, "permittivity_at_633_nm": {"ε1": -13, "ε2": 12}, "interband_ε2": {"0.5 eV": 86, "0.75 eV": 52, "1 eV": 39, "1.25 eV": 30, "1.5 eV": 22, "2 eV": 11, "3 eV": 6.6, "5 eV": 3.4}, "plasmonic_quality_−ε1/ε2_at_633_nm": 1.0, "colour_CIELAB": {"L*": 86, "a*": 0, "b*": 10, "C*": 10}, "sunlight_absorbed_by_an_opaque_piece_percent": 32, "daylight_through_a_10_nm_film_percent": 40, "width_of_hyperbolic_range_eV": 0.0, "absorption_of_a_small_sphere_in_water_um2_per_um3": {"400 to 700 nm": 27, "700 to 1350 nm": 4.5}, "mean_interband_ε2_from_800_to_2500_nm": 42}, "ground_state": {"method": "r²SCAN", "program": "dft", "energy_above_hull_meV_per_atom": 28, "magnetic_order": "none"}, "notes_on_the_results": {"notes": ["The free electrons' plasma energy is 3.47 eV (4.2 along a, 2.6 along b and 3.4 along c). The plasmon is given for light polarised along a, where the crystal conducts best. With the transitions between bands, the lowest plasmon lies at 9.99 eV, where that polarisation's ε₁ rises through zero and ε₂, with the free electrons' part, is 0.47.", "For light polarised along a, the ε₂ of the transitions between bands is already over 1 at 0.3 eV, the lowest energy that is looked at, so no onset is given. A clear window, in which it stays under 1 just above the plasmon, is looked for only where the plasmon lies under 5 eV.", "At 633 nm, by axis, ε is −19 + 11i along a, −5.3 + 15i along b and −13 + 10i along c. Depending on the polarisation, it reflects 81% along a, 57% along b and 74% along c, a contrast of 24 points.", "Between 0.5 and 5 eV, a small sphere of it in water absorbs with its most prominent peak at 3.56 eV, where its cross-section for each volume is 97 μm² per μm³ and ε is −3.6 + 2.7i for the polarisation that absorbs most. By 5 eV that cross-section has risen further, to 128. The sphere's plasmon needs ε₁ near −3.5 and a small ε₂.", "From 1.16 eV to 1.47 eV, ε₁ is negative for one polarisation and positive for another. But to count as hyperbolic it has to be larger in size than ε₂ in both, and no such range is 0.05 eV wide. Within that stretch it comes nearest at 1.28 eV, where ε is −38 + 40i along a, 2.5 + 21i along b and −19 + 30i along c.", "The remaining notes are on the crystal's structure and ground state.", "Another structure of this formula, one from Alexandria in space group Cmcm, lies 26 meV per atom below the crystal."]}, "run_times": {"this_property": ["r²SCAN single point with independent-particle optics (10 atoms, 240 k-points, 120-point k-mesh for the optics, 151 bands, k·p interpolation between the k-points): 89 s on 4 vCPUs (AMD EPYC)."]}}